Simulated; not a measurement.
{"fragment": "CH3CH(CH3)OH", "formula": "C3H8O", "covered_by": "CH2CHCH2*, 3 in the cell, or 2.7 a nm²", "face": "Mo(110)", "about": "Part of a network of reactions for the thermal atomic layer deposition of Mo on itself. The slab was cut from the crystal at rev-vdW-DF2's lattice (a = 3.149 Å), and is 6.7 Å thick, with its lowest 50% of atoms held. In rev-vdW-DF2's tests of this slab with Cl, CO and an adatom, a finer k-mesh than the energies' moved an energy of adsorption by up to 0.03 eV (1.5%), a wider cell (where the site was the same) by 0.02 eV (0.8%), and more held layers by 0.02 eV (0.9%), where the percentages are of those energies' mean size. ", "method": "Plane-wave PAW DFT in our DFT code. rev-vdW-DF2 made the structures and vibrations, from starts that learned potentials proposed, and r²SCAN+rVV10, optB88-vdW and RPBE are single points on those structures. optB88-vdW is close kin to rev-vdW-DF2, so their agreement shows little. RPBE has no dispersion, so it binds large fragments too weakly, to the slab and to each other. A star marks what is adsorbed. Energies are electronic, with no zero-point energy unless they say so. PET-MAD ran with D3 dispersion. The slab is Mo64, with its lowest 32 atoms held, in a cell of 1.12 nm² by 25 Å, with a dipole correction. Its k-mesh is 2×2 shifted for structures and 3×3 for energies, which are extrapolated from a Gaussian smearing of 0.2 eV. Each energy had a search for lower electronic states. rev-vdW-DF2's also tested for a magnet, and the other methods have spin only where it found one. In a bond or a structure the slab's atoms are marked (s) and the layer's (l), and z is from the slab's highest atom under the layer alone. Atoms count as bonded within 1.22 times the sum of their covalent radii plus 0.1 Å, and hollows of different stacking aren't told apart. Wavenumbers are with the slab held still, so by the reduced mass the stretch of a bond to one of its atoms is too low, by up to about half where that atom is much the lighter. The layer is held still too, so the stretch of a heavy atom's bond to one of its light atoms can be several times too low. The layer's copies are spectators, and whatever the equation names is added to them. Every structure has that same count, which stay whole on the slab but are arranged anew, and its energy is taken against the layer alone, as its own search arranged it, which needn't be the lowest way. What is added can squeeze the spectators into the rest of a small cell, which can cost more than on a wide face at this coverage. Only a metal atom that is added, bare or in a complex, may bond to spectators, and not if one of its ligands is their like. Any other bond to one counts as another species, and so as another step. Whether such a layer would form, or last at a process's temperature, isn't tested here.", "the_layer_alone_in_rev-vdW-DF2": {"copies_by_their_bonds": {"C to 1 Mo; C to 2 Mo; C to 3 Mo; H to 1 Mo (×2)": 2, "C to 1 Mo; C to 3 Mo (×2); H to 1 Mo (×2)": 1}}, "known_errors": ["Against 9 binding energies of H, O and small molecules on Ru, Rh and Ir, derived from measurements, the mean absolute error was 0.33 eV (29% of the mean size) in rev-vdW-DF2, 0.49 (43%) in r²SCAN+rVV10, 0.33 (29%) in optB88-vdW and 0.29 (25%) in RPBE. In rev-vdW-DF2, all of them were too strong. RPBE's error is mostly that of NH₃ and two alkanes, which it binds too weakly or not at all. In rev-vdW-DF2, 7 differences between them of over 0.2 eV (0.61 on average) were 25% off, and 100% had the right sign. So rev-vdW-DF2 missed our pass mark (0.2 eV and 25%, with differences under 50% off and 85% right in sign). Trends between faces are barely tested. No measured case had a halogen, a precursor or a large ligand, or was on Mo or a compound.", "That check is of clean faces. Among spectators only two values were checked, water's binding among O on Ru and CO's barrier to burning among O on Rh (with 0.44 of a layer, against the measured 0.5), and the mean absolute error was 0.18 eV (20% of the mean size) in rev-vdW-DF2, 0.33 (37%) in r²SCAN+rVV10, 0.18 (21%) in optB88-vdW and 0.27 (30%) in RPBE. These are too few for a pass.", "A lower arrangement may exist. A fragment that is no step's reactant has seldom had such a start.", "Of 161 random states and tops on covered faces, a search twice as long from another seed found one lower by over 0.1 eV for 29 (18%), by 1.12 eV at most, and only a higher one for 25. It found one for 1 of the 2 that had none.", "In 14 random cases with no spin in the narrower cells, VASP's r²SCAN+rVV10 gave the saddles' heights over their two ends within 0.008 eV of this program's on average (1.0% of their mean size), and 0.04 eV at worst."], "search": "The learned potential PET-MAD relaxed 72 starts, and then 32 changes to the lowest. Another learned potential relaxed the lowest again. DFT relaxed 5 of the proposed structures.", "reaction": "CH3CH(CH3)OH(g) → CH3CH(CH3)OH*", "its_energy_eV": {"covered": {"rev-vdW-DF2": -0.72, "r²SCAN+rVV10": -0.83, "optB88-vdW": -0.82, "RPBE": 0.24, "range": "1.07 eV, 164% of their mean size (0.11 eV without RPBE)", "signs": "differ, but only by RPBE's"}, "clean": {"rev-vdW-DF2": -1.03, "r²SCAN+rVV10": -1.19, "optB88-vdW": -1.08, "RPBE": -0.13}}, "rise_from_the_clean_face_eV": {"rev-vdW-DF2": 0.31, "r²SCAN+rVV10": 0.36, "optB88-vdW": 0.26, "RPBE": 0.37, "range": "0.11 eV, 34% of their mean size (0.10 eV without RPBE)", "signs": "agree"}, "in_rev-vdW-DF2": {"bonded": "O to 1 Mo", "bonded_on_the_clean_face": "O to 2 Mo", "bonds_to_the_slab_Å": {"O11–Mo(s)": [2.4]}, "own_bonds_Å": {"C1–C5": 1.52, "C5–C7": 1.51, "C5–O11": 1.46}, "bader_charge_e": -0.06, "bader_charges_e": {"C1": 0.02, "C5": 0.44, "C7": 0.02, "O11": -1.08}, "work_function_eV": {"the_layer_alone": 3.64, "with_it": 3.17}, "wavenumbers_cm-1": "58 68 83 104 116 157 237 279 363 411 484 485 784 899 911 926 1050 1090 1153 1220 1287 1341 1361 1366 1426 1431 1442 1453 2897 2914 2935 2988 3001 3008 3015 3380", "to_the_nearest_spectators_Å": ["H6–H(l) 2.10", "H6–H(l) 2.19", "H9–H(l) 2.43"], "structure_Å": "C1 0.00 0.00 4.55; H2 1.05 -0.07 4.24; H3 -0.06 0.76 5.34; H4 -0.31 -0.97 4.98; C5 -0.90 0.38 3.39; H6 -0.57 1.34 2.95; C7 -2.36 0.48 3.76; H8 -2.72 -0.47 4.19; H9 -2.96 0.72 2.87; H10 -2.51 1.28 4.51; O11 -0.79 -0.64 2.35; H12 0.16 -0.88 2.24; Mo(s) -0.98 -0.39 -0.03; H(l) 1.25 1.87 2.05; H(l) -1.56 3.17 2.27; H(l) -3.98 -1.40 2.25"}, "run_times": ["a search for a fragment's layers with the learned potential PET-MAD (128 atoms): 2,305 s on 16 vCPUs (AMD EPYC).", "anneals by molecular dynamics, and relaxations with a learned potential, and not DFT (88 atoms): 115 s on one shared H100.", "relaxations with a learned potential, and not DFT, 2 runs (88 to 100 atoms): 1 to 2 s each on one shared H100.", "rev-vdW-DF2 relaxation of a slab in our DFT code, 9 runs (88 to 100 atoms): 65 to 350 s each on 16 vCPUs (AMD EPYC, Intel Xeon).", "rev-vdW-DF2 single point on a slab in our DFT code, with a search for lower electronic states, 3 runs (88 to 100 atoms): 36 to 427 s each on 16 vCPUs (AMD EPYC).", "a search for a fragment's poses with the learned potential PET-MAD (76 atoms): 435 s on 16 vCPUs (AMD EPYC).", "a search for a fragment's poses among spectators with the learned potential PET-MAD (100 atoms): 659 s on 16 vCPUs (Intel Xeon).", "r²SCAN+rVV10 single point on a slab in our DFT code, with a search for lower electronic states, 2 runs (88 to 100 atoms): 230 to 259 s each on 16 vCPUs (AMD EPYC, Intel Xeon).", "optB88-vdW single point on a slab in our DFT code, with a search for lower electronic states, 2 runs (88 to 100 atoms): 41 to 85 s each on 16 vCPUs (AMD EPYC).", "RPBE single point on a slab in our DFT code, with a search for lower electronic states, 2 runs (88 to 100 atoms): 41 to 42 s each on 16 vCPUs (AMD EPYC).", "rev-vdW-DF2 force constants of an adsorbate by finite differences in our DFT code, 2 runs (100 atoms): 639 to 2,049 s each on 16 vCPUs (AMD EPYC, Intel Xeon)."]}